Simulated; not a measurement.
{"formula": "Zr2TiInN", "space_group": "P4/mmm", "property": "magnetic moments under pressure", "method": {"name": "r²SCAN, from cells of slightly less and more volume with the shape and atoms relaxed, at 0 K", "program": "dft", "known_error": "In our tests of r²SCAN on three strongly magnetic metals, the net moment's fall with pressure was within 12% of the measured one in two of them, but three times too small in YFe₂, and in 29 crystals whose d ln m/d ln V was 1 or more, another meta-GGA found no magnetic order in half, and typically differed by a factor of two in the rest."}, "notes": ["The remaining notes are on the crystal's structure and ground state.", "r²SCAN can give a metal moments that are too large, or that the real one lacks, and can choose the wrong order."], "values": {"log_moment_slope_with_log_volume": 1.25, "hydrostatic_bulk_modulus_GPa": 149}, "structure": {"cell": {"a": 4.586, "c": 4.084}, "sites": [["Zr", "2e", 0, 0.5, 0.5], ["Ti", "1a", 0, 0, 0], ["In", "1c", 0.5, 0.5, 0], ["N", "1b", 0, 0, 0.5]], "relaxed_in": "r²SCAN", "starting_structure": "a calculated one from the Alexandria database"}, "ground_state": {"method": "r²SCAN", "program": "dft", "energy_above_hull_meV_per_atom": 37, "magnetic_order": "antiferromagnetic"}, "notes_on_the_results": {"notes": ["With 2% less and more volume (steps of 0.02 in ln V), and the shape and atoms relaxed, in the same magnetic order, the pressure changes by +3.11 and −2.86 GPa, which is a bulk modulus of 149 GPa. Each 1% of volume changes a by 0.35% and c by 0.29%.", "The integral of the spin density's size, which is 0.20 μB per atom, changes by −2.51% when squeezed and by +2.49% when stretched, so d ln m/d ln V is 1.25."]}, "run_times": {"this_property": ["r²SCAN relaxation in a fixed cell, 5 runs (10 atoms, 512 k-points, spin-polarised, 1 step): 10 to 19 s each on 16 vCPUs, summing to 74 s."]}}